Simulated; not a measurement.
{"formula": "Zr3SiO8", "space_group": "I-42m", "property": "refractive index and optical absorption", "method": {"name": "r²SCAN by independent particles, moved to HSE06's gap, without excitons, local fields, phonons or spin–orbit coupling", "program": "dft", "known_error": "In our tests on 54 crystals with direct gaps over 1.2 eV, it missed the refractive index measured below the gap by 3% on average, while Abbe numbers were about a quarter too high, and absorption near the edge was often only half the measured."}, "notes": ["Coordinates of k are in the reciprocal axes of the conventional cell.", "The remaining notes are on the crystal's structure and ground state.", "The gap in r²SCAN is typically 20 to 30% too narrow, by our tests."], "values": {"refractive_index_at_long_wavelengths": 2.06, "electronic_permittivity": 4.23, "refractive_index_at_589_nm": 2.09, "refractive_index_at_589_nm_by_polarisation": {"across c": 2.11, "along c": 2.05}, "birefringence_at_long_wavelengths": 0.057, "birefringence_at_589_nm": 0.062, "abbe_number": 45, "onset_of_direct_absorption_at_1_per_μm_eV": 5.88, "onset_above_band_gap_eV": 0.22, "onset_of_direct_absorption_at_10_per_μm_eV": 6.08, "direct_absorption_at_589_nm_per_μm": 0, "efficiency_of_an_ideal_solar_cell_0.5_μm_thick_by_direct_absorption_percent": 0.0}, "structure": {"cell": {"a": 4.966, "c": 10.455}, "sites": [["Zr", "2a", 0, 0, 0], ["Zr", "4d", 0, 0.5, 0.25], ["Si", "2b", 0, 0, 0.5], ["O", "8i", 0.1893, 0.1893, 0.1613], ["O", "8i", 0.201, 0.201, 0.4161]], "relaxed_in": "r²SCAN", "starting_structure": "a calculated one from the Open Quantum Materials Database"}, "ground_state": {"method": "r²SCAN", "program": "dft", "energy_above_hull_meV_per_atom": 47, "magnetic_order": "none"}, "notes_on_the_results": {"notes": ["Every transition is moved up by 1.17 eV, which makes the least direct gap 5.86 eV, as in HSE06. The band gap in HSE06 is 5.66 eV, and without phonons nothing is absorbed between the two.", "The transition across r²SCAN's least direct gap, at a point near k = (0.6, 0, 0), is weak: its Kane energy 2|p|²/m is 0.11 eV, as a mean over polarisations (0.03 across c and 0.27 along c). The first transition at that point whose mean Kane energy is 1 eV or more lies 1.69 eV higher.", "The polarisations' onsets lie close together: their spread, from where one reaches 1 per μm to where all do, is 0.03 eV.", "Up to 13 eV, the mean ε₂, smoothed, has peaks of 7.3 at 9.1 eV, 7.5 at 9.7 eV and 7.1 at 10.7 eV.", "The onsets share the error of HSE06's gap. In our tests on crystals other than halides to which it gave 4 to 6 eV, HSE06 missed 14 measured band gaps by 0.4 eV on average, nearly always too narrow, and 28 edges of absorption by as much, either way."]}, "run_times": {"this_property": ["HSE06 single point with band energies (12 atoms, 75 k-points, bands at 6 k-points): 19 s on 16 vCPUs (AMD EPYC).", "r²SCAN single point with independent-particle optics, 2 runs (12 atoms, 128 k-points): 10 s (1 k-point for the optics, 36 empty bands) and 94 s (47 empty bands) on 4 vCPUs (AMD EPYC).", "Together these used 12 vCPU-minutes."]}}